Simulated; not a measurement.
{"formula": "Cr2TeO6", "space_group": "P4_2/mnm", "property": "phonon spectrum", "method": {"name": "harmonic phonons by finite displacements in r²SCAN+U", "program": "The DFT code for the forces and phonopy 4.13 for the interpolation, with our own scripts for the force constants and sums", "known_error": "In our tests of r²SCAN on magnetic insulators, mostly with a U, the highest optical frequency at Γ, without any longitudinal shift, was typically 1% from the measured one and at worst 35% (17 crystals), and the entropy, which lacks the spins' part, up to 22% too low (4)."}, "notes": ["The force constants are from frozen waves at 8 distinct wavevectors, on a superlattice that is at least 12 Å across.", "The LO–TO splitting is from Born charges and ε∞ found by perturbation theory with PBEsol+U, on the crystal as relaxed in PBEsol+U, with a U of 2.8 eV on Cr, so the longitudinal modes and the highest frequency are less sure than the rest.", "The sums over the modes are given whether or not the crystal survives to each temperature, and leave out anharmonicity, thermal expansion and the spins' part.", "An instability between the calculated wavevectors could be missed, as could a weak one to a uniform strain.", "The Debye temperature is that of a Debye spectrum with the same mean frequency, and can lie far from the usual one, which rests on the sound waves.", "The dispersion's lines are in the reciprocal axes of the conventional cell, and run from Γ up to the wave that doubles the primitive cell. A point with * is interpolated, which is least sure for the lowest branches, and can make a real mode imaginary. At ζ = 0 the longitudinal modes have their shift for that direction.", "The values leave out spin–orbit coupling.", "The remaining notes are on the crystal's structure and ground state.", "In our tests on oxides, the gap in r²SCAN with a U missed measured ones by 0.5 eV on average, and was about as often too wide as too narrow.", "r²SCAN+U can choose the wrong magnetic order, or give one to a crystal that really has none."], "structure": {"cell": {"a": 4.561, "c": 9.029}, "sites": [["Cr", "4e", 0, 0, 0.335], ["Te", "2a", 0, 0, 0], ["O", "4f", 0.3002, 0.3002, 0], ["O", "8j", 0.3075, 0.3075, 0.3367]], "relaxed_in": "r²SCAN+U (U = 1 eV on Cr)", "starting_structure": "a measured one from the Crystallography Open Database"}, "values": {"has_imaginary_modes": false, "highest_frequency_cm-1": 794, "optical_frequencies_at_gamma_cm-1": [126, 140, 140, 209, 209, 214, 226, 272, 275, 275, 288, 288, 298, 315, 315, 323, 323, 326, 326, 336, 343, 368, 372, 372, 378, 390, 406, 504, 504, 528, 538, 538, 553, 553, 556, 578, 603, 609, 609, 610, 610, 659, 659, 661, 672, 679, 681, 754, 761, 763, 786], "frequencies_at_zone_boundary_cm-1": {"Z": [82, 82, 87, 87, 158, 158, 169, 169, 235, 235, 261, 261, 288, 288, 290, 290, 302, 302, 314, 314, 315, 315, 359, 359, 361, 361, 394, 394, 400, 400, 511, 511, 532, 532, 553, 553, 566, 566, 602, 602, 617, 617, 624, 624, 659, 659, 677, 677, 705, 705, 759, 759, 777, 777], "M": [127, 127, 160, 160, 162, 162, 200, 200, 222, 222, 258, 258, 267, 267, 284, 284, 284, 284, 306, 306, 340, 340, 361, 361, 369, 369, 378, 378, 421, 421, 510, 510, 546, 546, 551, 551, 565, 565, 567, 567, 582, 582, 613, 613, 617, 617, 657, 657, 736, 736, 767, 767, 779, 779], "A": [137, 137, 148, 148, 182, 182, 200, 200, 247, 247, 265, 265, 266, 266, 276, 276, 285, 285, 291, 291, 305, 305, 316, 316, 406, 406, 408, 408, 415, 415, 514, 514, 543, 543, 549, 549, 565, 565, 569, 569, 577, 577, 607, 607, 622, 622, 656, 656, 738, 738, 772, 772, 774, 774], "R": [144, 144, 179, 179, 186, 186, 203, 203, 231, 231, 241, 241, 260, 260, 289, 289, 293, 293, 313, 313, 316, 316, 317, 317, 373, 373, 386, 386, 423, 423, 526, 526, 536, 536, 555, 555, 559, 559, 576, 576, 586, 586, 652, 652, 661, 661, 686, 686, 725, 725, 763, 763, 770, 770], "X": [150, 150, 171, 171, 183, 183, 202, 202, 213, 213, 240, 240, 262, 262, 277, 277, 296, 296, 313, 313, 333, 333, 348, 348, 366, 366, 396, 396, 404, 404, 523, 523, 530, 530, 546, 546, 564, 564, 576, 576, 591, 591, 648, 648, 671, 671, 691, 691, 723, 723, 739, 739, 791, 791]}, "dispersion_cm-1": {"(ζ, 0, 0)": {"ζ = 0": [0, 0, 0, 126, 140, 140, 209, 209, 214, 226, 272, 275, 277, 288, 288, 298, 315, 317, 323, 326, 326, 336, 336, 343, 368, 372, 378, 390, 406, 412, 504, 504, 528, 538, 538, 553, 556, 565, 578, 603, 609, 610, 610, 619, 659, 661, 672, 679, 681, 754, 761, 763, 778, 786], "ζ = 1/4*": [83, 109, 124, 150, 157, 165, 183, 214, 219, 220, 257, 258, 263, 281, 290, 298, 308, 311, 316, 321, 328, 330, 343, 343, 363, 376, 379, 400, 404, 407, 512, 513, 527, 536, 544, 552, 558, 559, 577, 587, 598, 605, 628, 645, 655, 671, 677, 689, 689, 746, 747, 757, 783, 790], "ζ = 1/2": [150, 150, 171, 171, 183, 183, 202, 202, 213, 213, 240, 240, 262, 262, 277, 277, 296, 296, 313, 313, 333, 333, 348, 348, 366, 366, 396, 396, 404, 404, 523, 523, 530, 530, 546, 546, 564, 564, 576, 576, 591, 591, 648, 648, 671, 671, 691, 691, 723, 723, 739, 739, 791, 791]}, "(ζ, ζ, 0)": {"ζ = 0": [0, 0, 0, 126, 140, 140, 209, 209, 214, 226, 272, 275, 277, 288, 288, 298, 315, 317, 323, 326, 326, 336, 336, 343, 368, 372, 378, 390, 406, 412, 504, 504, 528, 538, 538, 553, 556, 565, 578, 603, 609, 610, 610, 619, 659, 661, 672, 679, 681, 754, 761, 763, 778, 786], "ζ = 1/4": [79, 111, 148, 173, 182, 186, 187, 204, 214, 222, 240, 250, 256, 281, 287, 290, 303, 306, 310, 316, 326, 332, 345, 355, 367, 373, 384, 393, 405, 414, 507, 520, 529, 541, 545, 552, 560, 561, 572, 582, 593, 611, 614, 614, 655, 658, 674, 696, 707, 737, 745, 766, 780, 794], "ζ = 1/2": [127, 127, 160, 160, 162, 162, 200, 200, 222, 222, 258, 258, 267, 267, 284, 284, 284, 284, 306, 306, 340, 340, 361, 361, 369, 369, 378, 378, 421, 421, 510, 510, 546, 546, 551, 551, 565, 565, 567, 567, 582, 582, 613, 613, 617, 617, 657, 657, 736, 736, 767, 767, 779, 779]}, "(0, 0, ζ)": {"ζ = 0": [0, 0, 0, 126, 140, 140, 209, 209, 214, 226, 272, 275, 275, 288, 288, 298, 315, 315, 323, 323, 326, 326, 336, 343, 369, 372, 372, 378, 390, 406, 504, 504, 538, 538, 553, 553, 556, 578, 602, 609, 609, 610, 610, 659, 659, 661, 672, 679, 681, 697, 754, 761, 765, 786], "ζ = 1/4*": [43, 43, 82, 121, 121, 139, 204, 209, 222, 222, 269, 269, 274, 289, 295, 295, 299, 299, 318, 318, 332, 335, 344, 344, 367, 369, 369, 394, 398, 405, 507, 507, 536, 536, 553, 553, 559, 574, 604, 604, 609, 615, 615, 643, 659, 659, 674, 679, 695, 702, 755, 761, 769, 784], "ζ = 1/2": [82, 82, 87, 87, 158, 158, 169, 169, 235, 235, 261, 261, 288, 288, 290, 290, 302, 302, 314, 314, 315, 315, 359, 359, 361, 361, 394, 394, 400, 400, 511, 511, 532, 532, 553, 553, 566, 566, 602, 602, 617, 617, 624, 624, 659, 659, 677, 677, 705, 705, 759, 759, 777, 777]}}, "density_of_states": {"bin_width_cm-1": 40, "percent_of_modes": [0, 0, 1, 5, 6, 7, 7, 12, 7, 6, 5, 0, 2, 10, 9, 5, 7, 2, 5, 5]}, "mean_frequency_cm-1": 433, "mean_frequency_by_element_cm-1": {"Cr": 323, "Te": 261, "O": 498}, "debye_temperature_of_the_mean_frequency_K": 830, "widest_gap_cm-1": 79, "branch_groups": [{"branches": 30, "range_cm-1": [0, 425], "kinetic_energy_percent": {"O": 46, "Cr": 36, "Te": 18}}, {"branches": 24, "range_cm-1": [504, 794], "kinetic_energy_percent": {"O": 92}}], "zero_point_energy_meV_per_atom": 80.5, "vibrational_free_energy_meV_per_atom": {"50 K": 80, "100 K": 80, "200 K": 75, "298 K": 63, "600 K": -5, "1000 K": -149}, "vibrational_entropy_J_per_K_mol_atoms": {"50 K": 0.3, "100 K": 2.2, "200 K": 8.2, "298 K": 14.2, "600 K": 28.4, "1000 K": 40.3}, "isochoric_heat_capacity_J_per_K_mol_atoms": {"50 K": 1.1, "100 K": 5.0, "200 K": 12.6, "298 K": 17.3, "600 K": 22.5, "1000 K": 24.0}, "isochoric_specific_heat_at_298_K_J_per_g_K": 0.476, "mean_on_site_force_constant_N_per_m": {"Cr": 368, "Te": 697, "O": 267}, "rms_displacement_along_one_axis_at_298_K_Å": {"Cr": 0.052, "Te": 0.046, "O": 0.068}, "rms_displacement_along_one_axis_at_0_K_Å": {"Cr": 0.035, "Te": 0.026, "O": 0.051}, "rms_displacement_by_axis_at_298_K_Å": {"Cr": {"c": 0.048, "perpendicular to c": 0.054}, "Te": {"c": 0.042, "perpendicular to c": 0.047}, "O": {"c": 0.059, "perpendicular to c": 0.072}}}, "ground_state": {"method": "r²SCAN+U", "program": "dft", "energy_above_hull_meV_per_atom": 0, "magnetic_order": "antiferromagnetic"}, "notes_on_the_results": {"notes": ["The optical frequencies at Γ are without the shift of the longitudinal modes, which takes none above the highest.", "The zone's boundary is listed only where a wave doubles the cell. The softest mode there has 43% of its kinetic energy on Te, 30% on Cr and 27% on O, and moves the atoms mostly perpendicular to c.", "The forces are those of its calculated antiferromagnetic order at 0 K."]}, "run_times": {"this_property": ["r²SCAN+U single point (18 atoms, 128 k-points, spin-polarised): 37 s on 4 vCPUs (AMD EPYC).", "r²SCAN+U single point, 25 runs (spin-polarised): from 20 s (18 atoms, 128 k-points) to 77 s (36 atoms, 64 k-points) on 16 vCPUs (AMD EPYC), summing to 19 min.", "r²SCAN+U single point, 34 runs (spin-polarised): from 36 s (36 atoms, 64 k-points) to 2.7 min (72 atoms, 32 k-points) on 16 vCPUs, summing to 46 min.", "PBEsol+U single point, 2 runs (18 atoms, spin-polarised): 15 s (75 k-points) and 26 s (192 k-points) on 4 vCPUs (AMD EPYC).", "PBEsol+U relaxation (18 atoms, 75 k-points, spin-polarised, 6 steps): 24 s on 4 vCPUs (AMD EPYC).", "PBEsol+U single point with band energies (18 atoms, 192 k-points, bands at 59 k-points, spin-polarised): 17 s on 16 vCPUs (AMD EPYC).", "PBEsol+U single point with band energies (18 atoms, 192 k-points, bands at 3 k-points, spin-polarised): 28 s on 4 vCPUs (AMD EPYC).", "PBEsol+U DFPT permittivity and Born charges with their ground state (18 atoms, 72 k-points, 576-point k-mesh for the field's response in a reduced basis, spin-polarised): 4.6 min on 16 vCPUs (AMD EPYC).", "phonopy, phonon spectrum and thermal properties from given force constants (18 atoms): 4 s on 4 vCPUs (Intel Xeon).", "phonopy, phonon density of states from given force constants (18 atoms): 2 s on 4 vCPUs (Intel Xeon).", "phonopy, phonon dispersion from given force constants (18 atoms): 2 s on 4 vCPUs (Intel Xeon).", "Together these used 19 vCPU-hours."]}}